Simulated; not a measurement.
{"formula": "ScCu5Sn2", "space_group": "P4/mmm", "property": "band gap", "method": {"name": "HSE06, without phonons or spin–orbit coupling", "program": "dft", "known_error": "In our tests HSE06 closed several narrow gaps, of up to 0.3 eV, and an optical one of 0.75 eV. A zero can also be false where the real crystal has a lower symmetry."}, "notes": ["The remaining notes are on the crystal's structure and ground state.", "r²SCAN puts grey tin, the reference for Sn, about 0.1 eV per atom too far below white tin, the metal (against the real difference in Mehl et al., arXiv:2010.07168). So a metal's formation energy can be about 0.1 eV too high for each Sn atom, as our fit to measured intermetallics also finds, with a wide scatter. That changes its energy above the hull only where elemental Sn is a competing phase."], "values": {"band_gap_eV": 0.0, "band_gap_with_spin_orbit_eV": null}, "structure": {"cell": {"a": 4.267, "c": 6.727}, "sites": [["Sc", "1a", 0, 0, 0], ["Cu", "1d", 0.5, 0.5, 0.5], ["Cu", "4i", 0, 0.5, 0.2728], ["Sn", "1b", 0, 0, 0.5], ["Sn", "1c", 0.5, 0.5, 0]], "relaxed_in": "r²SCAN", "starting_structure": "a calculated one from the Open Quantum Materials Database"}, "ground_state": {"method": "r²SCAN", "program": "dft", "energy_above_hull_meV_per_atom": 125, "band_gap_eV": 0.0, "band_gap_with_spin_orbit_eV": 0.0, "magnetic_order": "none"}, "notes_on_the_results": {"notes": ["HSE06 with spin–orbit coupling wasn't run, since so plain a metal would have no gap with it either."]}, "run_times": {"this_property": ["HSE06 single point with band energies (8 atoms, 128 k-points, bands at 3 k-points): 13 s on 16 vCPUs (AMD EPYC)."]}}